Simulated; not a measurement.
{"formula": "Sc6WO12", "space_group": "R-3", "property": "effective masses", "method": {"name": "r²SCAN without spin–orbit coupling or phonons, as the bare bands' conductivity masses, averaged over each edge's carriers at 300 K", "program": "The DFT code and BoltzTraP2 26.3.1", "known_error": "We have no test on bands as narrow as its electrons', whose masses depend strongly on the functional, and whose real carriers often hop as small polarons, while in our tests the holes' masses of nine semiconductors were 13% off HSE06's."}, "notes": ["A carrier's mass is the harmonic mean over directions.", "The distance to the next band is the least at one k-point, among the states within 0.1 eV of the edge.", "Spin–orbit coupling on its heavy atoms can change the masses markedly.", "Coordinates of k are in the reciprocal axes of the conventional cell.", "The remaining notes are on the crystal's structure and ground state.", "In a wide-gap oxide of Ti, V, Nb, Ta, Mo or W, the gap in r²SCAN is typically 0 to 15% below the measured edge of absorption, by our tests."], "structure": {"cell": {"a": 9.242, "c": 8.728}, "sites": [["Sc", "18f", 0.0331, 0.2498, 0.639], ["W", "3a", 0, 0, 0], ["O", "18f", 0.0243, 0.1847, 0.8796], ["O", "18f", 0.0242, 0.2169, 0.3945]], "relaxed_in": "r²SCAN", "starting_structure": "a calculated one from the Materials Cloud three-dimensional crystals database, as copied in the data set Massive Atomic Diversity"}, "values": {"electron_mass_mₑ": 7.3, "electron_masses_by_direction_mₑ": {"in the ab plane": 18, "along c": 3.4}, "electron_density_of_states_mass_mₑ": 12, "effective_density_of_conduction_states_at_300_K_per_cm3": 1e+21, "conduction_bottom_at": "near k = (0, 0, 1.02)", "distance_to_the_next_conduction_band_eV": 0.06, "hole_mass_mₑ": 2.4, "hole_masses_by_direction_mₑ": {"in the ab plane": 4.1, "along c": 1.3}, "hole_density_of_states_mass_mₑ": 2.8, "effective_density_of_valence_states_at_300_K_per_cm3": 1.2e+20, "valence_top_at": "Γ", "distance_to_the_next_valence_band_eV": 0.13}, "ground_state": {"method": "r²SCAN", "program": "dft", "energy_above_hull_meV_per_atom": 0, "magnetic_order": "none"}, "run_times": {"this_property": ["r²SCAN single point with band energies, 5 runs (19 atoms, 54 k-points): from 4 s (bands at 50 k-points) to 31 s (bands at 320 k-points) on 16 vCPUs, summing to 73 s.", "BoltzTraP2, band interpolation and Boltzmann transport (19 atoms, 8 bands, 449 irreducible k-points): 6 s on 4 vCPUs (AMD EPYC).", "Together these used 20 vCPU-minutes."]}}